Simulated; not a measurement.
{"formula": "AgRhBr4", "space_group": "C2/m", "property": "refractive index and optical absorption", "method": {"name": "r²SCAN+rVV10 by independent particles, moved to HSE06's gap, without excitons, local fields, phonons or spin–orbit coupling", "program": "dft"}, "notes": ["The onsets share the error of HSE06's gap. In our tests on 13 compounds of Ru, Rh or Os without moments, to which it gave under 2.3 eV, HSE06's gap was always wider than the measured one, by 0.35 eV on average.", "Coordinates of k are in the reciprocal axes of the conventional cell.", "The remaining notes are on the crystal's structure and ground state.", "r²SCAN+rVV10 puts Cu's and Ag's filled d levels too high, so such a compound's gap is typically 1 to 2 eV too narrow, and can close."], "caution": "Some of these results are doubtful; see the notes after them.", "structure": {"cell": {"a": 11.689, "b": 3.726, "c": 7.099, "beta": 102.17}, "sites": [["Ag", "2a", 0, 0, 0], ["Rh", "2d", 0, 0.5, 0.5], ["Br", "4i", 0.1198, 0, 0.4068], ["Br", "4i", 0.3718, 0, 0.1694]], "relaxed_in": "r²SCAN+rVV10", "starting_structure": "a calculated one from the Alexandria database"}, "values": {"refractive_index_at_long_wavelengths": 2.51, "electronic_permittivity": 6.32, "refractive_index_at_589_nm": 3.14, "refractive_index_at_589_nm_by_polarisation": {"at 35° from c": 2.8, "along b": 2.96, "at 23° from a": 3.66}, "birefringence_at_long_wavelengths": 0.124, "birefringence_at_589_nm": 0.854, "abbe_number": null, "onset_of_direct_absorption_at_1_per_μm_eV": 1.98, "onset_above_band_gap_eV": 0.61, "onset_of_direct_absorption_at_10_per_μm_eV": 2.13, "direct_absorption_at_589_nm_per_μm": 9.4, "efficiency_of_an_ideal_solar_cell_0.5_μm_thick_by_direct_absorption_percent": 14.6}, "ground_state": {"method": "r²SCAN+rVV10", "program": "dft", "energy_above_hull_meV_per_atom": 42, "magnetic_order": "none"}, "notes_on_the_results": {"notes": ["The shift to HSE06's gap, of 1.01 eV, is probably set by d or f levels. It would then be false for the other transitions, and this spectrum far from the real one.", "Every transition is moved up by 1.01 eV, which makes the least direct gap 1.98 eV, as in HSE06. The band gap in HSE06 is 1.37 eV, and without phonons nothing is absorbed between the two.", "The transition across r²SCAN+rVV10's least direct gap, at a point near k = (1.11, 0.32, −0.36), is weak: its Kane energy 2|p|²/m is 0.22 eV, as a mean over polarisations. The first transition at that point whose mean Kane energy is 1 eV or more lies 2.98 eV higher.", "Some polarisation reaches 1 per μm at 1.98 eV, and at 2.17 eV all of them do, a spread of 0.19 eV. The first polarisation lies at 24° from a and the last at 40° from c, 87° apart.", "Up to 9 eV, the mean ε₂, smoothed by 0.1 eV, has 5 peaks, of which the lowest in energy and the most prominent are 4.4 at 2.2 eV, 5.9 at 4.1 eV, 4.6 at 5.2 eV and 4.8 at 7.2 eV.", "Light of 589 nm lies above the direct gap, so the index there is the real part of a complex one, which we haven't tested and which can change fast with the wavelength. The mean index doesn't rise from 656 nm to 486, where it is 2.99 and 2.85, so it has no Abbe number.", "The mean indices, the absorption, its onsets and the efficiency are from n and k averaged over the three principal polarisations, whose permittivities are the eigenvalues of the complex tensor. The electronic permittivity is the mean of those eigenvalues in the static limit, and so needn't be the mean index squared. At 589 nm the three polarisations have indices of 2.81, 2.96 and 3.66, and coefficients 4πk/λ of 0.72, 4.0 and 24 per μm. The onsets that are given for single polarisations are for linear ones, which needn't be these. Where the polarisations differ much, a real film or powder can be far from their mean, depending on its grains' size and orientation.", "Sunlight (AM1.5G) offers 34.0 mA/cm² above the band gap of 1.37 eV, of which a film 500 nm thick on a mirror, with no reflection at its front, absorbs 15.1 by direct transitions. With only the radiative loss of a perfect absorber with that gap, a film's efficiency would be 14.6%. With so indirect a gap a real film also absorbs with a phonon's help, as silicon does, and could be far more efficient. That is as uncertain as the absorption near the edge.", "The shift exceeds the gap that it corrects, so the strength of the absorption near the edge is uncertain. Local fields would lower the index and the absorption most for light polarised perpendicular to its layers. In our tests on four layered semiconductors, that index less the one within the layers was 0.2 to 0.6 too high, so a large birefringence may be half the real one, and a small one many times too small or of the wrong sign."], "on_the_method": {"known_error": "In our test on pyrite, in which so large a shift was set by d levels, this method put the edge of absorption over 1 eV too high."}}, "run_times": {"this_property": ["HSE06 single point with band energies (6 atoms, 108 k-points, bands at 10 k-points): 28 s on 16 vCPUs (Intel Xeon).", "r²SCAN+rVV10 single point with independent-particle optics (6 atoms, 225 k-points, 66 bands, k·p interpolation between the k-points): 48 s on 4 vCPUs (Intel Xeon).", "r²SCAN+rVV10 single point with independent-particle optics (6 atoms, 225 k-points, 1 k-point for the optics, 15 empty bands): 30 s on 4 vCPUs (Intel Xeon).", "Together these used 13 vCPU-minutes."]}}